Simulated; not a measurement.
{"formula": "MnP3O9", "space_group": "Cc", "property": "magnetic ground state among collinear orders", "method": {"name": "r²SCAN+U (U = 1.7 eV on Mn)", "program": "dft", "known_error": "On oxides and halides with a U in our tests, it told rightly whether a magnet has a net moment or is an antiferromagnet in 158 of 184, missed measured ordered moments by 0.3 μB on average, and gave an order to 10 of 11 that really have none. Its competing phases and elements may have used any of our builds. Put on one zero, their energies agreed within 0.13 meV per atom in nine of ten, but about one magnetic run in fifty ended in another state."}, "notes": ["The moments are spins alone, and a site's is that within a sphere whose radius is about 0.4 of its atom's shortest bond.", "A label such as O3 counts that element's sites, in the structure's order.", "In our tests on oxides, the gap in r²SCAN with a U missed measured ones by 0.5 eV on average, and was about as often too wide as too narrow."], "caution": "Some of these results are doubtful; see the notes after them.", "values": {"magnetic_order": "ferromagnetic", "kind_of_order_is_decided_in_this_method": false, "net_moment_μB_per_formula_unit": 4.0, "magnetisation_T": 0.26, "site_moments_μB": {"Mn": 3.36, "O3": 0.03, "O8": 0.03}, "list_of_orders": [{"order": "parallel spins", "energy_meV_per_magnetic_atom": 0}, {"order": "spins opposed in none of the Mn–Mn pairs at 4.84 Å and 2/3 at 6.57 Å", "energy_meV_per_magnetic_atom": 0.3}, {"order": "spins opposed in half of the Mn–Mn pairs at 4.84 Å and 2/3 at 6.57 Å", "energy_meV_per_magnetic_atom": 0.6}, {"order": "spins opposed in half of the Mn–Mn pairs at 4.84 Å and none at 6.57 Å", "energy_meV_per_magnetic_atom": 0.6}, {"order": "spins opposed in all of the Mn–Mn pairs at 4.84 Å and 2/3 at 6.57 Å", "energy_meV_per_magnetic_atom": 0.9}]}, "structure": {"cell": {"a": 11.381, "b": 6.578, "c": 9.669, "beta": 91.32}, "sites": [["Mn", "4a", 0, 0.0209, 0], ["P", "4a", 0.0581, 0.3148, 0.7482], ["P", "4a", 0.133, 0.2554, 0.235], ["P", "4a", 0.3103, 0.4176, 0.7673], ["O", "4a", 0.0187, 0.2246, 0.614], ["O", "4a", 0.0462, 0.4466, 0.2355], ["O", "4a", 0.114, 0.1259, 0.3566], ["O", "4a", 0.1267, 0.156, 0.0943], ["O", "4a", 0.1954, 0.2801, 0.7721], ["O", "4a", 0.259, 0.3588, 0.2437], ["O", "4a", 0.3644, 0.4035, 0.9105], ["O", "4a", 0.3829, 0.3587, 0.6494], ["O", "4a", 0.493, 0.2475, 0.3742]], "relaxed_in": "r²SCAN+U (U = 1.7 eV on Mn)", "starting_structure": "a calculated one from the Alexandria database"}, "ground_state": {"method": "r²SCAN+U", "program": "dft", "energy_above_hull_meV_per_atom": 23}, "notes_on_the_results": {"notes": ["By their coarse meshes of k-points, the list's energies can be several meV off.", "The crystal lies 23 meV per atom above another structure of this formula, one from the Materials Project in space group Pccn.", "The magnetic order is undecided, since the lowest states are too close to rank with confidence. One of them has opposed spins and no net moment, and the values are for another.", "This is the lowest state found from eight collinear starts. The list's distances and energies, per Mn, are from rougher runs with fewer k-points, on the structure relaxed from parallel spins. With the full k-points, and relaxed only where that promised a gain, the best other state lies 0.4 meV per Mn higher. In the rougher runs, an opposed order at +1.3 meV per Mn has a gap in r²SCAN+U that is 0.08 eV wider than parallel spins'. The list leaves out further states, from +1.3 up.", "The electrons with a U may settle in several states, and this is the lowest that a search found in this cell."]}}